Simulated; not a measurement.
{"formula": "Mg7In6", "space_group": "R-3m", "property": "relaxed structure and formation energy", "method": {"name": "r²SCAN", "program": "dft", "known_error": "On alloys and other crystals with few anions or none in our tests, it missed measured formation enthalpies by 0.05 eV per atom and volumes by 1.5% on average. Its competing phases and elements may have used any of our builds. Put on one zero, their energies agreed within 0.13 meV per atom in nine of ten, but about one magnetic run in fifty ended in another state."}, "notes": ["A learned potential took the relaxation's first steps, and DFT finished it. No distortion of lower symmetry was looked for, except any that an order of spins or orbitals brings, so the crystal may be unstable against one.", "The hull is built from a list of measured and predicted phases of these elements, in the same method. Most of those were relaxed by a learned potential and then loosely by DFT, which in a few left the potential's cell as it was.", "The states at the Fermi level are averaged over about 0.1 eV.", "A label such as Mg1 counts that element's sites, in the structure's order.", "The formation energy is relative to hcp Mg and tetragonal In.", "Our list of phases has no other structure of this formula, so none was compared."], "structure": {"cell": {"a": 5.955, "c": 30.279}, "sites": [["Mg", "3a", 0, 0, 0], ["Mg", "18h", 0.1661, 0.8339, 0.7474], ["In", "6c", 0, 0, 0.1671], ["In", "6c", 0, 0, 0.3447], ["In", "6c", 0, 0, 0.4501]], "relaxed_in": "r²SCAN", "before_relaxation": {"source": "a calculated one from the Alexandria database", "space_group": "R-3m", "cell": {"a": 6.003, "c": 30.565}, "sites": [["Mg", "3a", 0, 0, 0], ["Mg", "18h", 0.1657, 0.8343, 0.7464], ["In", "6c", 0, 0, 0.1676], ["In", "6c", 0, 0, 0.3451], ["In", "6c", 0, 0, 0.4508]]}}, "values": {"formation_energy_eV_per_atom": -0.014, "energy_above_hull_meV_per_atom": 120, "cohesive_energy_eV_per_atom": 2.04, "band_gap_eV": 0.0, "states_at_fermi_level_per_eV_per_atom": 0.41, "unenhanced_sommerfeld_coefficient_mJ_per_K2_per_mol_of_atoms": 0.96, "density_g_per_cm3": 4.6, "volume_Å3_per_atom": 23.84, "magnetic_order": "none", "dimensions_of_bonding": 3, "is_polar": false, "nearest_neighbours_Å": {"Mg–Mg": 2.97, "In–In": 3.02, "Mg–In": 3.1}, "neighbours": {"Mg1": "6 Mg at 2.99 Å and 6 In at 3.46 Å [icosahedron]", "Mg2": "5 Mg (2 at 2.97 and 3 at 2.99 Å) and 7 In at 3.10 to 3.64 Å [distorted icosahedron]", "In1": "6 Mg (3 at 3.10 and 3 at 3.13 Å) and 3 In at 3.44 Å", "In2": "4 In (1 at 3.19 and 3 at 3.51 Å) and 12 Mg (3 at 3.27, 3 at 3.46 and 6 at 3.64 Å)", "In3": "2 In at 3.02 and 3.19 Å and 6 Mg at 3.17 Å"}, "lowest_mixture_of_other_formulas": [{"formula": "MgIn", "space_group": "P4/mmm", "share_of_atoms": 0.769, "formation_energy_eV_per_atom": -0.136, "structure_is_from": "the Materials Project"}, {"formula": "Mg2In", "space_group": "P-62m", "share_of_atoms": 0.231, "formation_energy_eV_per_atom": -0.13, "structure_is_from": "the Materials Project"}], "energy_above_that_mixture_meV_per_atom": 120}, "notes_on_the_results": {"notes": ["No moments survive from a start with parallel spins."]}, "run_times": {"relaxation_and_ground_state": ["The learned potential PET-MAD, first guess at the structure, which DFT may not use (13 atoms): 14 s on 4 vCPUs (AMD EPYC).", "r²SCAN single point, 4 runs (13 atoms): from 11 s (108 k-points, light settings) to 25 s (338 k-points) on 4 vCPUs, summing to 64 s.", "r²SCAN relaxation, 2 runs (13 atoms): 12 s (338 k-points, 4 steps) and 21 s (196 k-points, 5 steps) on 16 vCPUs.", "r²SCAN single point with band energies (13 atoms, 196 k-points, bands at 98 k-points): 10 s on 16 vCPUs (AMD EPYC).", "Together these used 17 vCPU-minutes."]}}